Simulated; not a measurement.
{"formula": "CsAg5Te3", "space_group": "P4_2/mnm", "property": "relaxed structure and ground state", "method": {"name": "LAK", "program": "VASP 6.6.1", "in_general": "The crystal is relaxed with density functional theory in VASP, a plane-wave PAW code, using LAK, a meta-GGA functional, with spin. DFT starts from a learned potential's guess (PET-MAD or PET-OMat) where that lies near the starting structure, and from the starting structure too where the guess goes far. A few collinear magnetic orders are tried wherever a moment survives, and the relaxation keeps the starting symmetry unless such an order lowers it. All this is at 0 K, for perfectly ordered crystals, without zero-point energy, spin–orbit coupling, a Hubbard U or long-range dispersion forces. VASP gives the energies, forces and stresses, and our own optimiser moves the atoms and the cell, with the stress corrected for the finite cutoff.", "caveats": ["Spin–orbit coupling, which is left out, may narrow or close this gap. In our tests on 257 tellurides, pooled over methods from PBE and r²SCAN to hybrids and G₀W₀, it took 0.2 eV off the gap in the median, and up to 0.6."]}, "structure": {"cell": {"a": 15.204, "c": 4.743}, "sites": [["Cs", "4f", 0.1122, 0.1122, 0], ["Ag", "4g", 0.1766, 0.8234, 0], ["Ag", "8i", 0.0175, 0.3937, 0], ["Ag", "8i", 0.2136, 0.4181, 0], ["Te", "4f", 0.3991, 0.3991, 0], ["Te", "8i", 0.1713, 0.6157, 0]], "relaxed_in": "LAK", "starting_structure": "a measured one from the Crystallography Open Database", "before_relaxation": {"space_group": "P4_2/mnm", "cell": {"a": 14.672, "c": 4.601}, "sites": [["Cs", "4f", 0.1133, 0.1133, 0], ["Ag", "4g", 0.1762, 0.8238, 0], ["Ag", "8i", 0.0177, 0.3955, 0], ["Ag", "8i", 0.2142, 0.4184, 0], ["Te", "4f", 0.4003, 0.4003, 0], ["Te", "8i", 0.1721, 0.6154, 0]]}}, "values": {"volume_Å3_per_atom": 30.46, "density_g_per_cm3": 6.39, "formation_energy_eV_per_atom": -0.404, "band_gap_eV": 0.5, "least_direct_gap_eV": 0.5, "magnetic_order": "none"}, "measured": ["Measured at an unlisted temperature: a = 14.672 Å and c = 4.601 Å (Li et al., Journal of Alloys and Compounds, 1995; COD 1509919). The relaxed volume is 10.7% larger. In the measured cell, the relaxed fractional coordinates put every atom within 0.03 Å of its measured place."], "notes_on_the_results": {"notes": ["Relaxed CsAg₅Te₃: space group P4_2/mnm, 36 atoms in the primitive cell, 30.46 Å³ per atom, 6.39 g/cm³", "Neighbours: Cs has 8 Te (4 at 4.02 and 4 at 4.06 Å) [CsTe₈ cube]. Ag1 has 4 Te (2 at 2.88 and 2 at 3.16 Å) and 4 Ag at 3.24 Å [AgTe₄ tetrahedron, angles 93 to 113°]. Ag2 has 3 Te (1 at 2.87 and 2 at 2.97 Å) and 8 Ag at 3.00 to 3.31 Å. Ag3 has 4 Te (1 at 2.84, 1 at 3.07 and 2 at 3.11 Å) and 5 Ag (1 at 3.00, 2 at 3.24 and 2 at 3.25 Å) [AgTe₄ tetrahedron, angles 99 to 116°]. Te1 has 4 Ag (2 at 2.84 and 2 at 2.88 Å) and 4 Cs at 4.02 Å [TeAg₄Cs₄ square antiprism]. Te2 has 7 Ag at 2.87 to 3.16 Å and 2 Cs at 4.06 Å.", "Formation energy: −0.404 eV per atom, from bcc Cs (space group Im-3m), fcc Ag (space group Fm-3m) and trigonal Te (space group P3_121).", "Magnetism: no moments survive from a start with parallel spins.", "Band gap (LAK): 0.50 eV, direct, at Γ. Spin–orbit coupling, which is left out, may narrow or close this gap. In our tests on 257 tellurides, pooled over methods from PBE and r²SCAN to hybrids and G₀W₀, it took 0.2 eV off the gap in the median, and up to 0.6."]}, "run_times": {"this_calculation": ["The learned potential PET-MAD, first guess at the structure, which DFT may not use (36 atoms): 12 s on 4 vCPUs (AMD EPYC).", "VASP, LAK single point, 3 runs (36 atoms): from 9.5 min (6 k-points, spin-polarised, light settings) to 23 min (20 k-points) on 16 vCPUs (AMD EPYC), summing to 54 min.", "The learned potential PET-OMat, finite-difference Hessian to precondition DFT's relaxation (36 atoms): 14 s on 4 vCPUs (AMD EPYC).", "VASP, LAK relaxation (36 atoms, 12 k-points, 9 steps): 74 min on 16 vCPUs (AMD EPYC).", "VASP, LAK single point with band energies (36 atoms, 20 k-points, bands at 42 k-points): 92 min on 16 vCPUs (AMD EPYC).", "Together these used 59 vCPU-hours."]}}